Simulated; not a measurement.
{"formula": "Cs3(SeO4)F", "space_group": "I4/mcm", "property": "relaxed structure and formation energy", "method": {"name": "r²SCAN", "program": "dft", "known_error": "On oxides and halides in our tests, it missed measured formation enthalpies by 0.07 eV per atom and volumes by 1% on average. Its competing phases and elements may have used any of our builds. Put on one zero, their energies agreed within 0.13 meV per atom in nine of ten, but about one magnetic run in fifty ended in another state."}, "notes": ["A learned potential took the relaxation's first steps, and DFT finished it. No distortion of lower symmetry was looked for, except any that an order of spins or orbitals brings, so the crystal may be unstable against one.", "The hull is built from a list of measured and predicted phases of these elements, in the same method. Most of those were relaxed by a learned potential and then loosely by DFT, which in a few left the potential's cell as it was.", "A label such as Cs1 counts that element's sites, in the structure's order.", "The formation energy is relative to bcc Cs, trigonal Se, O₂ molecules and F₂ molecules.", "Our list of phases has no other structure of this formula, so none was compared.", "The gap in r²SCAN is typically 20 to 30% too narrow, by our tests."], "structure": {"cell": {"a": 8.116, "c": 12.264}, "sites": [["Cs", "4a", 0, 0, 0.25], ["Cs", "8h", 0.1912, 0.6912, 0], ["Se", "4b", 0, 0.5, 0.25], ["O", "16l", 0.1169, 0.6169, 0.3285], ["F", "4c", 0, 0, 0]], "relaxed_in": "r²SCAN", "before_relaxation": {"source": "a guess, made by putting other elements into another crystal's structure, and relaxing or resizing it with learned potentials", "space_group": "I4/mcm", "cell": {"a": 8.095, "c": 12.303}, "sites": [["Cs", "4a", 0, 0, 0.25], ["Cs", "8h", 0.1925, 0.6925, 0], ["Se", "4b", 0, 0.5, 0.25], ["O", "16l", 0.1171, 0.6171, 0.3286], ["F", "4c", 0, 0, 0]]}}, "values": {"formation_energy_eV_per_atom": -1.858, "energy_above_hull_meV_per_atom": 0, "cohesive_energy_eV_per_atom": 3.73, "band_gap_eV": 5.06, "gap_is_direct": true, "least_direct_gap_eV": 5.06, "density_g_per_cm3": 4.61, "volume_Å3_per_atom": 22.44, "magnetic_order": "none", "dimensions_of_bonding": 3, "is_polar": false, "nearest_neighbours_Å": {"Se–O": 1.65, "Cs–F": 2.95}, "neighbours": {"Cs1": "2 F at 3.07 Å (180° apart) and 8 O at 3.39 Å", "Cs2": "2 F at 2.95 Å and 6 O (2 at 3.05 and 4 at 3.32 Å)", "Se": "4 O at 1.65 Å [SeO₄ tetrahedron]", "O": "1 Se at 1.65 Å and 5 Cs (1 at 3.05, 2 at 3.32 and 2 at 3.39 Å)", "F": "6 Cs (4 at 2.95 and 2 at 3.07 Å)"}, "lowest_mixture_of_other_formulas": [{"formula": "Cs2SeO4", "space_group": "Pnma", "share_of_atoms": 0.778, "formation_energy_eV_per_atom": -1.561, "structure_is_from": "the Materials Project"}, {"formula": "CsF", "space_group": "Fm-3m", "share_of_atoms": 0.222, "formation_energy_eV_per_atom": -2.856, "structure_is_from": "the Materials Project"}], "energy_above_that_mixture_meV_per_atom": -9}, "notes_on_the_results": {"notes": ["The relaxed crystal is itself among the listed phases, one built by analogy with a form of K₃SeO₄F.", "No moments survive from a start with parallel spins.", "The band gap is direct, at Γ."]}, "run_times": {"relaxation_and_ground_state": ["The learned potential PET-MAD, first guess at the structure, which DFT may not use (18 atoms): 15 s on 4 vCPUs (Intel Xeon).", "r²SCAN single point, 2 runs (18 atoms): 15 s (5×5×5 k-mesh) and 18 s (3×3×3 k-mesh, spin-polarised) on 4 vCPUs (AMD EPYC).", "r²SCAN relaxation (18 atoms, 3×3×3 k-mesh, 4 steps): 12 s on 4 vCPUs (AMD EPYC).", "r²SCAN single point with band energies (18 atoms, 3×3×3 k-mesh, bands at 37 k-points): 8 s on 16 vCPUs (AMD EPYC).", "r²SCAN single point with band energies (18 atoms, 3×3×3 k-mesh, bands at 17 k-points): 37 s on 4 vCPUs (Intel Xeon).", "Together these used 8.6 vCPU-minutes."]}}